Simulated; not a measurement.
{"formula": "MgMnGeO4", "space_group": "Pnma", "property": "relaxed structure and formation energy", "method": {"name": "r²SCAN+U (U = 1.7 eV on Mn)", "program": "dft", "known_error": "On oxides and halides with a U in our tests, it missed measured formation enthalpies by 0.03 eV per atom and volumes by 1% on average. Its competing phases and elements may have used any of our builds. Put on one zero, their energies agreed within 0.13 meV per atom in nine of ten, but about one magnetic run in fifty ended in another state."}, "notes": ["A learned potential took the relaxation's first steps, and DFT finished it. No distortion of lower symmetry was looked for, except any that an order of spins or orbitals brings, so the crystal may be unstable against one.", "The hull is built from a list of measured and predicted phases of these elements, in the same method. Most of those were relaxed by a learned potential and then loosely by DFT, which in a few left the potential's cell as it was.", "The energies of the metals with a U, and of O₂, F₂ and Cl₂, each have a shift that is fitted to measured formation enthalpies.", "A label such as O1 counts that element's sites, in the structure's order.", "The formation energy is relative to hcp Mg, Mn's fitted energy, diamond Ge and O₂'s fitted energy.", "Our list of phases has no other structure of this formula, so none was compared.", "The relaxed crystal is itself among the listed phases, one from the Materials Project.", "In our tests on oxides of divalent Mn or Ni, the gap in r²SCAN with a U was mostly too narrow, by up to 1.8 eV.", "r²SCAN+U can choose the wrong magnetic order, or give one to a crystal that really has none."], "structure": {"cell": {"a": 10.64, "b": 6.178, "c": 4.954}, "sites": [["Mg", "4a", 0, 0, 0], ["Mn", "4c", 0.2223, 0.25, 0.5103], ["Ge", "4c", 0.4102, 0.25, 0.0692], ["O", "4c", 0.058, 0.25, 0.2585], ["O", "4c", 0.4145, 0.25, 0.7194], ["O", "8d", 0.158, 0.5249, 0.7335]], "relaxed_in": "r²SCAN+U (U = 1.7 eV on Mn)", "before_relaxation": {"source": "a calculated one from the Materials Project", "space_group": "Pnma", "cell": {"a": 10.833, "b": 6.237, "c": 5.012}, "sites": [["Mg", "4a", 0, 0, 0], ["Mn", "4c", 0.2222, 0.25, 0.5004], ["Ge", "4c", 0.4094, 0.25, 0.0663], ["O", "4c", 0.056, 0.25, 0.2586], ["O", "4c", 0.414, 0.25, 0.7162], ["O", "8d", 0.1588, 0.5246, 0.7297]]}}, "values": {"formation_energy_eV_per_atom": -2.327, "energy_above_hull_meV_per_atom": 4, "band_gap_eV": 2.4, "gap_is_direct": false, "least_direct_gap_eV": 2.44, "density_g_per_cm3": 4.4, "volume_Å3_per_atom": 11.63, "magnetic_order": "antiferromagnetic", "kind_of_order_is_decided_in_this_method": true, "net_moment_μB_per_formula_unit": 0.0, "dimensions_of_bonding": 3, "is_polar": false, "nearest_neighbours_Å": {"Ge–O": 1.73, "Mg–O": 2.1, "Mn–O": 2.14}, "neighbours": {"Mg": "6 O (4 at 2.10 and 2 at 2.14 Å) [MgO₆ octahedron, angles 79 to 101°]", "Mn": "6 O at 2.14 to 2.33 Å [MnO₆ octahedron, angles 73 to 105°]", "Ge": "4 O (1 at 1.73, 2 at 1.77 and 1 at 1.79 Å) [GeO₄ tetrahedron, angles 98 to 118°]", "O1": "1 Ge at 1.79 Å, 2 Mg at 2.10 Å and 1 Mn at 2.15 Å", "O2": "1 Ge at 1.73 Å, 2 Mg at 2.10 Å and 1 Mn at 2.29 Å", "O3": "1 Ge at 1.77 Å, 2 Mn at 2.14 and 2.33 Å and 1 Mg at 2.14 Å"}, "shortest_distances_of_other_pairs_Å": {"Mg–Ge": 2.8, "Mn–Ge": 2.96, "Mg–Mg": 3.09, "Mg–Mn": 3.33, "Ge–Ge": 3.7}, "lowest_mixture_of_other_formulas": [{"formula": "Mg2GeO4", "space_group": "Fd-3m", "share_of_atoms": 0.5, "formation_energy_eV_per_atom": -2.652, "structure_is_from": "the Materials Project"}, {"formula": "Mn2GeO4", "space_group": "Imma", "share_of_atoms": 0.5, "formation_energy_eV_per_atom": -2.009, "structure_is_from": "the Materials Project"}], "energy_above_that_mixture_meV_per_atom": 4}, "notes_on_the_results": {"notes": ["Through its 6 O, Mg shares edges with 2 Mg, 2 Mn and 2 Ge, and corners with 4 Mn and 2 Ge. Through its 6 O, Mn shares edges with 2 Mg and 1 Ge, and corners with 4 Mg, 4 Mn (Mn–O–Mn 127°) and 4 Ge. Through its 4 O, Ge shares edges with 2 Mg and 1 Mn, and corners with 2 Mg and 4 Mn.", "Occupations of the d shells' natural orbitals, out of 1 for each spin, with U = 1.7 eV on Mn: Mn, majority 1.00 × 3, 0.99 × 2 and minority 0.08 × 2, 0.03 × 2, 0.02.", "The band gap is indirect, from the zone-boundary point k = (0, 0, 0.5) to Γ. The least direct gap lies at Γ. Here k is in the reciprocal axes of the conventional cell."]}, "run_times": {"relaxation_and_ground_state": ["The learned potential PET-OMat, first guess at the structure, which DFT may not use (28 atoms): 10 s on 4 vCPUs (AMD EPYC).", "r²SCAN+U single point, 19 runs (spin-polarised): from 11 s (28 atoms, 24 k-points, light settings) to 65 s (28 atoms, 120 k-points) on 4 vCPUs, summing to 8.4 min.", "r²SCAN+U single point (56 atoms, 8 k-points, spin-polarised, light settings): 12 s on 16 vCPUs (AMD EPYC).", "r²SCAN+U relaxation (28 atoms, 36 k-points, spin-polarised, 5 steps): 49 s on 4 vCPUs (Intel Xeon 6975P-C).", "r²SCAN+U single point with band energies, 2 runs (28 atoms, 120 k-points, spin-polarised): 2.4 min (bands at 67 k-points) and 2.5 min (bands at 26 k-points) on 4 vCPUs (AMD EPYC).", "Together these used 60 vCPU-minutes."]}}